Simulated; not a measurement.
{"material": "amorphous SiO₂/largely crystalline HfO₂ with an oxide layer of 50% La and 50% U", "family": "dipole layers between amorphous silica and largely crystalline hafnia", "design": {"dopant": "U", "codopant": "La", "share": 50}, "added_cations_1e14_per_cm2": {"La": 3.63, "U": 3.63}, "method": "Learned potentials made this structure. NEP89 quenched the two films, and PET-MAD relaxed them, and then, with every mass set to 25 u, melted the middle of the stack at 5000 K, held it at 3200 K for 4.5 ps, cooled it to 1400 K in 9 ps and then to 100 K, and relaxed it. r²SCAN at 500 eV (PAW, Γ point, dipole correction) then relaxed it for up to 12 steps, towards 0.12 eV/Å. Atoms tagged 0 stayed where the potentials put them, and those tagged 2 moved as one body. The undoped stacks' and crystalline oxides' values were calculated beforehand in the DFT code, with the same PAW files. A threshold shift is the vacuum step of a blank, which is the same stack with a layer of HfO₂, less this stack's.", "check_against_measurements": "This method missed its check: for six elements, differences between mean shifts were 0.32 V off, where 0.25 was allowed and predicting no change gives 0.44. That supports a large change's direction, and not its size. The other quantities are unchecked. No measured shift was compared for U.", "limits": "There is no silicon channel, gate metal or fixed charge, and the layer was put at the interface by hand. The potentials have no explicit long-range electrostatics. PET-MAD's energies favour large dipoles more than r²SCAN's do, so it probably exaggerates differences between layers. The slab's free faces can set its gap. The melt's height is fixed by an assumed volume for each oxide, which the added thickness mostly repeats.", "note": "This is one small glass. Its step scatters from glass to glass by 0.6 to 1.2 V, depending on the layer, so only the mean of many is a prediction. A state's shares are as the DFT code divides it among the atoms, and another division would give other shares.", "zero_of_the_shifts": "The blank only adds HfO₂ to HfO₂, which should shift nothing, yet its vacuum step lies 0.26 ± 0.05 V from that of the stack with no layer, for an unknown cause. So the zero of these shifts is unsure by about that much, and those from the blank were mostly more negative than the measured ones.", "threshold_shift_of_all_cells_V": {"mean": -0.339, "standard_error": 0.064, "cells": 125, "mean_from_the_stack_with_no_layer": -0.081}, "r2SCAN": {"vacuum_step_hafnia_less_silica_eV": -2.03, "slab_gap_eV": 2.105, "highest_filled_state_shares": {"O": 0.84, "Si": 0.01, "Hf": 0.0, "U": 0.13, "La": 0.02}, "lowest_empty_state_shares": {"O": 0.1, "Si": 0.0, "Hf": 0.0, "U": 0.9, "La": 0.0}, "threshold_shift_V": 0.385, "largest_force_left_eV_per_angstrom": 2.423, "dopants": {"La": {"effective_coordination_number": 5.87, "oxygen_bond_angstrom": 2.466, "share_of_its_oxygens_on_Si": 0.39, "share_of_its_oxygens_on_Hf": 0.35}, "U": {"effective_coordination_number": 4.69, "oxygen_bond_angstrom": 2.046, "share_of_its_oxygens_on_Si": 0.17, "share_of_its_oxygens_on_Hf": 0.33}}, "Si_O_Si_bridges": 44, "oxygens_on_one_Si": 9, "O_O_bonds": 0}, "structure_from_the_learned_potentials": {"cell_angstrom": [10.5, 10.5, 30.0], "elements": "O Si Si O O Si Si O O Si O O Si O O O O O Si O O O O O O O O O Si O O Si O O O Si Si O O O Si O O O Si O O Si O O Si Si Si O Si O O O O Si O O Si Si Si O Si Si O O O O O O Hf O Hf Hf O O O O Hf Hf O Hf O O O O O O Hf Hf O O Hf Hf O O Hf O O Hf Hf O O O O Hf Hf O O Hf O O Hf O O O O O Hf O O Hf O Hf O Hf O O O O Hf O O O Hf O O O O Hf O U La U O La O O O O O O La O U O O O O O U O La O O O", "tags": "01110100000101101000111101010101000000001111011110100011100101011101100111221122212122111222121122112212222111121121112212121211122222121122112111111111111111111111111111", "positions_angstrom": [[0.079, 10.281, 7.692], [7.19, 7.101, 15.748], [8.327, 5.269, 10.914], [1.174, 3.66, 9.845], [1.404, 2.57, 7.488], [6.621, 3.858, 9.021], [5.028, 10.358, 7.056], [2.867, 2.865, 5.378], [10.083, 4.404, 7.712], [9.795, 4.608, 6.1], [2.537, 8.238, 8.46], [8.029, 4.022, 9.858], [1.362, 2.436, 5.867], [8.512, 8.426, 11.944], [3.424, 1.216, 9.378], [9.0, 10.304, 5.533], [8.755, 6.624, 10.044], [5.268, 10.115, 8.635], [1.043, 3.939, 8.288], [8.203, 4.44, 5.749], [8.59, 9.228, 9.323], [6.826, 5.607, 11.554], [0.602, 2.572, 11.992], [0.704, 8.862, 10.179], [4.459, 1.349, 6.753], [1.408, 0.241, 11.737], [0.972, 0.906, 5.476], [3.307, 9.276, 10.681], [0.024, 10.211, 6.054], [2.174, 4.922, 11.951], [4.045, 9.175, 6.523], [4.351, 2.088, 10.437], [6.815, 3.069, 7.532], [0.403, 8.743, 5.533], [2.076, 5.134, 7.893], [9.358, 0.05, 8.744], [3.682, 5.298, 8.115], [0.218, 3.483, 5.34], [10.279, 6.094, 5.65], [7.656, 1.917, 5.413], [5.834, 6.381, 10.525], [9.379, 5.169, 12.11], [6.012, 5.429, 9.12], [3.278, 2.757, 11.445], [0.621, 7.326, 6.273], [3.633, 4.983, 9.704], [7.253, 5.511, 15.803], [4.23, 10.353, 9.899], [5.05, 0.713, 11.04], [2.228, 7.192, 6.063], [1.804, 9.227, 11.386], [4.264, 2.882, 6.224], [7.805, 0.562, 6.278], [8.265, 0.832, 7.823], [0.017, 1.085, 11.546], [5.558, 2.978, 9.869], [6.475, 7.859, 10.244], [6.435, 10.212, 6.274], [4.238, 3.925, 7.481], [2.945, 5.877, 10.867], [4.31, 6.599, 7.362], [1.662, 6.596, 10.184], [3.308, 7.849, 7.072], [1.782, 3.44, 11.333], [1.167, 7.731, 9.129], [9.933, 0.954, 9.994], [7.058, 3.302, 5.961], [8.118, 8.107, 10.404], [4.354, 6.64, 11.249], [5.545, 3.432, 5.344], [0.199, 7.421, 7.858], [8.174, 7.857, 14.713], [9.64, 7.234, 20.975], [1.787, 5.478, 18.847], [4.216, 3.785, 23.134], [0.334, 3.787, 24.609], [5.65, 9.185, 20.487], [2.989, 7.366, 19.076], [5.632, 5.54, 22.652], [3.102, 5.534, 22.846], [2.776, 0.283, 24.657], [9.262, 9.05, 19.178], [6.88, 2.034, 24.235], [0.55, 5.547, 20.506], [8.353, 5.535, 22.847], [6.881, 9.033, 24.235], [3.927, 9.582, 13.839], [10.065, 0.287, 20.974], [6.878, 7.474, 20.434], [8.025, 7.283, 24.659], [5.585, 3.788, 24.607], [5.629, 2.037, 22.649], [3.098, 3.764, 19.216], [1.631, 9.032, 24.236], [4.733, 2.599, 18.761], [9.632, 5.676, 18.978], [1.631, 5.533, 24.237], [4.217, 7.285, 23.136], [0.203, 6.361, 15.746], [1.787, 3.876, 20.825], [1.63, 2.034, 24.235], [0.335, 0.287, 24.608], [1.995, 1.98, 19.134], [9.468, 3.784, 23.135], [9.467, 7.286, 23.135], [0.334, 7.289, 24.611], [0.38, 2.038, 22.651], [7.774, 3.109, 17.236], [9.715, 1.901, 19.057], [8.329, 7.182, 19.119], [5.623, 5.735, 20.512], [3.103, 9.034, 22.847], [1.675, 7.241, 20.707], [8.683, 3.756, 18.893], [8.026, 0.283, 24.657], [9.721, 3.801, 20.884], [8.322, 0.445, 19.606], [4.632, 3.811, 20.982], [2.775, 7.281, 24.659], [3.102, 2.036, 22.846], [7.384, 2.378, 19.843], [8.352, 9.035, 22.847], [5.752, 9.253, 17.084], [2.777, 3.784, 24.66], [1.713, 9.125, 19.043], [9.466, 0.285, 23.134], [4.438, 0.3, 20.947], [5.566, 1.962, 20.486], [0.769, 3.842, 15.045], [4.216, 0.285, 23.134], [5.584, 0.289, 24.608], [0.382, 5.539, 22.652], [8.353, 2.036, 22.845], [5.584, 7.288, 24.61], [0.366, 8.861, 20.5], [0.381, 9.038, 22.651], [2.96, 4.054, 17.052], [7.092, 0.141, 21.096], [6.881, 5.533, 24.236], [5.631, 9.038, 22.652], [4.389, 7.346, 20.998], [4.344, 5.574, 18.995], [8.027, 3.783, 24.659], [0.569, 2.195, 20.528], [8.334, 2.229, 14.489], [9.445, 2.942, 15.754], [1.678, 0.323, 17.19], [3.167, 8.173, 15.07], [3.881, 9.757, 16.483], [10.076, 7.013, 13.208], [7.131, 5.173, 19.245], [9.424, 0.609, 12.588], [5.598, 7.68, 15.673], [6.374, 0.024, 15.758], [6.661, 10.113, 18.73], [10.224, 1.162, 16.301], [7.835, 10.166, 13.744], [7.431, 7.706, 17.338], [4.51, 1.075, 14.599], [1.624, 8.17, 12.589], [5.078, 2.85, 15.266], [1.497, 9.068, 15.453], [10.272, 3.856, 17.352], [4.626, 8.567, 18.791], [1.552, 5.248, 16.373], [5.927, 1.018, 13.398], [5.714, 4.18, 16.923], [2.755, 6.278, 14.678], [2.709, 7.148, 17.068], [2.824, 1.39, 15.386]]}, "structure_after_r2SCAN": {"cell_angstrom": [10.5, 10.5, 30.0], "elements": "O Si Si O O Si Si O O Si O O Si O O O O O Si O O O O O O O O O Si O O Si O O O Si Si O O O Si O O O Si O O Si O O Si Si Si O Si O O O O Si O O Si Si Si O Si Si O O O O O O Hf O Hf Hf O O O O Hf Hf O Hf O O O O O O Hf Hf O O Hf Hf O O Hf O O Hf Hf O O O O Hf Hf O O Hf O O Hf O O O O O Hf O O Hf O Hf O Hf O O O O Hf O O O Hf O O O O Hf O U La U O La O O O O O O La O U O O O O O U O La O O O", "tags": "01110100000101101000111101010101000000001111011110100011100101011101100111221122212122111222121122112212222111121121112212121211122222121122112111111111111111111111111111", "positions_angstrom": [[0.079, 10.281, 7.692], [6.764, 8.375, 15.109], [8.156, 5.474, 11.17], [1.269, 3.597, 9.837], [1.404, 2.57, 7.488], [6.71, 3.883, 9.066], [5.028, 10.358, 7.056], [2.867, 2.865, 5.378], [10.083, 4.404, 7.712], [9.795, 4.608, 6.1], [2.537, 8.238, 8.46], [8.06, 4.255, 10.011], [1.362, 2.436, 5.867], [7.767, 9.077, 11.516], [3.768, 1.481, 9.675], [9.0, 10.304, 5.533], [8.702, 6.88, 10.418], [5.268, 10.115, 8.635], [1.043, 3.939, 8.288], [8.203, 4.44, 5.749], [8.605, 9.132, 9.025], [6.584, 5.796, 11.527], [0.438, 2.726, 12.002], [0.674, 8.957, 10.107], [4.459, 1.349, 6.753], [1.542, 0.609, 11.26], [0.972, 0.906, 5.476], [3.348, 9.403, 10.545], [0.024, 10.211, 6.054], [2.19, 4.935, 11.918], [4.045, 9.175, 6.523], [4.711, 2.14, 10.932], [6.815, 3.069, 7.532], [0.403, 8.743, 5.533], [2.076, 5.134, 7.893], [9.358, 0.05, 8.744], [3.682, 5.298, 8.115], [0.218, 3.483, 5.34], [10.279, 6.094, 5.65], [7.656, 1.917, 5.413], [5.669, 6.404, 10.338], [8.964, 5.526, 12.573], [5.975, 5.375, 9.03], [3.275, 2.732, 11.697], [0.621, 7.326, 6.273], [3.635, 4.985, 9.711], [6.864, 6.796, 15.072], [4.365, 10.478, 9.901], [5.405, 0.512, 11.098], [2.228, 7.192, 6.063], [1.846, 9.541, 11.148], [4.264, 2.882, 6.224], [7.805, 0.562, 6.278], [8.265, 0.832, 7.823], [0.002, 1.188, 11.5], [5.79, 3.001, 10.062], [6.276, 7.806, 9.757], [6.435, 10.212, 6.274], [4.238, 3.925, 7.481], [2.886, 5.906, 10.821], [4.31, 6.599, 7.362], [1.586, 6.634, 10.192], [3.308, 7.849, 7.072], [1.767, 3.447, 11.374], [1.151, 7.764, 9.111], [9.713, 1.0, 10.026], [7.058, 3.302, 5.961], [7.8, 8.272, 10.125], [4.234, 6.79, 11.102], [5.545, 3.432, 5.344], [0.199, 7.421, 7.858], [7.774, 9.156, 14.126], [9.287, 8.498, 20.151], [1.481, 6.666, 18.101], [3.87, 5.072, 22.31], [-0.012, 5.074, 23.784], [5.32, 10.465, 19.674], [2.654, 8.63, 18.357], [5.285, 6.826, 21.827], [2.755, 6.821, 22.022], [2.43, 1.57, 23.832], [8.928, 10.321, 18.355], [6.533, 3.321, 23.41], [0.185, 6.792, 19.69], [8.007, 6.822, 22.022], [6.534, 10.32, 23.41], [3.542, 10.669, 13.245], [9.686, 1.584, 20.154], [6.532, 8.744, 19.64], [7.679, 8.57, 23.834], [5.238, 5.074, 23.782], [5.282, 3.324, 21.824], [2.782, 4.991, 18.52], [1.284, 10.319, 23.411], [4.423, 3.834, 17.994], [9.323, 6.951, 18.118], [1.284, 6.82, 23.412], [3.871, 8.572, 22.311], [0.056, 7.661, 14.929], [1.433, 5.134, 20.092], [1.284, 3.321, 23.41], [-0.012, 1.574, 23.783], [1.673, 3.231, 18.407], [9.121, 5.072, 22.31], [9.12, 8.573, 22.31], [-0.012, 8.576, 23.786], [0.033, 3.325, 21.826], [7.461, 4.35, 16.234], [9.421, 3.175, 18.163], [8.006, 8.424, 18.353], [5.309, 7.009, 19.675], [2.756, 10.32, 22.022], [1.298, 8.504, 19.902], [8.367, 5.012, 17.872], [7.68, 1.57, 23.832], [9.364, 5.079, 20.027], [7.997, 1.741, 18.755], [4.311, 5.089, 20.17], [2.429, 8.568, 23.834], [2.756, 3.323, 22.021], [7.089, 3.652, 18.934], [8.006, 10.322, 22.022], [5.377, 10.576, 16.325], [2.43, 5.071, 23.835], [1.421, 10.453, 18.317], [9.12, 1.572, 22.309], [4.115, 1.572, 20.132], [5.303, 3.211, 19.666], [0.564, 5.069, 14.236], [3.869, 1.572, 22.309], [5.238, 1.576, 23.783], [0.035, 6.826, 21.827], [8.006, 3.323, 22.02], [5.237, 8.575, 23.785], [0.013, 10.149, 19.676], [0.034, 10.325, 21.826], [2.6, 5.114, 16.387], [6.758, 1.455, 20.256], [6.535, 6.82, 23.411], [5.285, 10.325, 21.827], [4.041, 8.61, 20.182], [4.028, 6.844, 18.174], [7.68, 5.07, 23.834], [0.192, 3.48, 19.717], [8.151, 3.053, 13.46], [9.108, 4.182, 14.58], [1.35, 1.648, 16.451], [2.724, 9.26, 14.465], [3.524, 11.135, 15.826], [9.499, 8.158, 12.792], [6.825, 6.437, 18.42], [9.683, 0.355, 12.645], [5.194, 8.948, 15.024], [5.925, 1.201, 14.782], [6.3, 11.471, 17.903], [9.956, 2.591, 15.366], [7.181, 11.199, 12.739], [7.043, 9.006, 16.649], [4.112, 2.186, 13.951], [1.546, 8.736, 12.517], [4.748, 3.89, 14.683], [1.2, 10.314, 14.842], [9.852, 5.219, 16.335], [4.308, 9.808, 18.001], [1.246, 6.353, 15.667], [5.396, 2.568, 12.39], [5.281, 5.453, 16.126], [2.919, 7.175, 14.426], [2.199, 8.453, 16.427], [2.379, 2.674, 14.592]]}, "run_times": ["melt and quench of 2 cells with the learned potential PET-MAD, 64 runs (170 atoms): 2,102 to 7,234 s each on 4 vCPUs (AMD EPYC, Intel Xeon).", "r²SCAN relaxation, 128 runs (170 atoms): 391 to 4,549 s each on 16 vCPUs (AMD EPYC, Intel Xeon).", "HSE06 single point, 4 runs (170 atoms): 601 to 2,364 s each on 16 vCPUs (AMD EPYC, Intel Xeon)."]}